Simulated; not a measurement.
{"formula": "Sr2Si5N8", "space_group": "Pmn2_1", "property": "the gap and the moments in HISS, a hybrid with two range separations", "method": {"name": "a middle-range hybrid, starting from the crystal as relaxed in r²SCAN", "program": "dft", "run_in": "HISS", "in_general": "HISS has exact exchange only at middle range (Lucero et al., 2012). Spin–orbit coupling and zero-point motion are left out. Allowing for those, in our tests it usually beat HSE06 in main-group semiconductors above 1.5 eV (tetrahedral ones mostly within 0.3), copper and silver halides, and wide-gap ionic crystals, though there it stays too narrow. Narrower gaps were too wide, and transition-metal oxides' by up to 3 eV. The DFT code gives the levels and the moments, and our own scripts find the band edges among them.", "caveats": ["The authors of HISS fitted its three parameters partly to the band gaps of a small set of solids, and this crystal may have been among them."]}, "notes": ["The DFT code calculated the crystal as relaxed in r²SCAN, with no atom moved, in HISS, which has exact exchange only at middle range, on PBE: at most 36%, where two electrons are 0.8 Å apart, and none where they meet or are far apart."], "values": {"band_gap_by_HISS_in_eV": 5.1, "excess_of_the_least_direct_gap_over_the_band_gap_by_HISS_in_eV": 0.05}, "structure": {"cell": {"a": 5.707, "b": 6.834, "c": 9.331}, "sites": [["Sr", "2a", 0, 0.117, 0], ["Sr", "2a", 0, 0.1285, 0.3682], ["Si", "2a", 0, 0.5801, 0.9071], ["Si", "2a", 0, 0.5982, 0.4663], ["Si", "2a", 0, 0.9453, 0.6907], ["Si", "4b", 0.2482, 0.6672, 0.1854], ["N", "2a", 0, 0.414, 0.5951], ["N", "2a", 0, 0.5746, 0.0965], ["N", "2a", 0, 0.8093, 0.8462], ["N", "2a", 0, 0.8255, 0.5299], ["N", "4b", 0.2473, 0.0872, 0.6964], ["N", "4b", 0.2494, 0.5559, 0.3573]], "relaxed_in": "r²SCAN", "starting_structure": "a calculated one from the Materials Project"}, "notes_on_the_results": {"notes": ["Band gap (HISS): 5.10 eV, indirect, from a point near k = (0, 0.2, 0) to Γ. At their nearest, the two edges' k-points lie 0.18 Å⁻¹ apart. The least direct gap is 5.15 eV, at Γ. r²SCAN's own gap is 3.73 eV, from a point near k = (0, 0.2, 0) to the zone-boundary point k = (0, 0.5, 0), and its least direct gap is 3.76 eV. Here k is in the reciprocal axes of the conventional cell."]}, "run_times": {"this_calculation": ["HISS single point with band energies (30 atoms, 18 k-points, bands at 8 k-points): 4.5 min on 16 vCPUs (AMD EPYC)."]}}